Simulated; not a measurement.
{"step": "CH2CHCHCH2* → CH2CHCCH2* + H*", "face": "Rh(211)", "about": "Part of a network of reactions for the thermal atomic layer deposition of Rh on itself. The slab was cut from the crystal at rev-vdW-DF2's lattice (a = 3.811 Å), and is 8.4 Å thick, with its lowest 50% of atoms held. It has (111) terraces three atoms wide, between (100) steps. In rev-vdW-DF2's tests of this slab with Cl, CO and an adatom, a finer k-mesh than the energies' moved an energy of adsorption by up to 0.02 eV (1.3%), a wider cell (where the site was the same) by 0.006 eV (0.4%), and more held layers by 0.03 eV (1.7%), where the percentages are of those energies' mean size. The clean slab has no moment in rev-vdW-DF2, but r²SCAN+rVV10 has a magnetic state that is 2 meV an atom lower, which isn't used.", "method": "Plane-wave PAW DFT in our DFT code. rev-vdW-DF2 made the structures and vibrations, from starts that learned potentials proposed, and r²SCAN+rVV10, optB88-vdW and RPBE are single points on those structures. optB88-vdW is close kin to rev-vdW-DF2, so their agreement shows little, and RPBE has no dispersion, so it binds large fragments too weakly. A star marks what is adsorbed. Each fragment is alone in its cell on a clean face, where a film that grows is crowded and rough. Energies are electronic, with no zero-point energy unless they say so. The slab is Rh72, with its lowest 36 atoms held, in a cell of 1.07 nm² by 25 Å, with a dipole correction. Its k-mesh is 2×2 shifted for structures and 3×3 for energies, which are extrapolated from a Gaussian smearing of 0.2 eV. Each energy had a search for lower electronic states. rev-vdW-DF2's also tested for a magnet, and the other methods have spin only where it found one. Wavenumbers are with the slab held still, so by the reduced mass the stretch of a bond to one of its atoms is too low, by up to about half where that atom is much the lighter. Reactants and products are each at their lowest found, and apart, from runs that aren't among those timed here. Free molecules and solids were relaxed in rev-vdW-DF2 too, in cells and meshes of their own, and each method has one cutoff for them and the slab. Atoms count as bonded within 1.22 times the sum of their covalent radii plus 0.1 Å, and hollows of different stacking aren't told apart.", "search": "The learned potential PET-MAD began 18 scans and 40 guesses with the bonds half made, and refined the lowest, which it also tried at 24 other places. Another learned potential climbed from 32 copies of the lowest tops. DFT tried 3 of the lowest paths, and a lower one may exist. Moves between sites and conformers are taken to be faster than the step. One calculator jumped between all these structures, which is the likely cause of any warning on its trajectory's energy.", "known_errors": ["Against 15 barriers of small molecules on Ru, Rh, Ir and NiAl, derived from measurements (three are those of functionals that match molecular beams, one of them RPBE), the mean absolute error was 0.41 eV (46% of the mean size) in rev-vdW-DF2, 0.50 (55%) in r²SCAN+rVV10, 0.35 (39%) in optB88-vdW and 0.16 (18%) in RPBE. On average rev-vdW-DF2 put the 7 from the gas 0.56 eV (77%) too low, the 5 splittings on the surface 0.29 eV (31%) too low and the 3 recombinations 0.28 eV (22%) too high. In rev-vdW-DF2, 29 differences between them of over 0.2 eV (0.87 on average) were 58% off, and 86% had the right sign. So rev-vdW-DF2 missed our pass mark (0.2 eV and 25%, with differences under 50% off and 85% right in sign). RPBE met it. Trends between faces are barely tested. No measured case had a halogen, a precursor or a large ligand, or was on Mo or a silicide.", "A random 162 steps were searched again on PET-MAD alone, about three times as hard and from another seed. In rev-vdW-DF2 its top was over 0.1 eV lower (about 14% of a typical barrier) in 24, and that much higher in 11. Only 10 of the lower ones were converged saddles that lead to the products, and those were at most 0.5 eV lower.", "As a test of the program alone, VASP made r²SCAN+rVV10 single points on the same structures for 1099 steps of smaller fragments without spin. Its barriers differed from our DFT code's by a mean 0.004 eV (0.6% of their mean size), and by at most 0.03."], "outcome": "The top is a saddle that was converged on DFT's forces, with a negative curvature along its mode. DFT relaxations from its two sides gave the structures before and after it. Those could stop at 0.05 eV/Å, so either may be a shelf and no true minimum.", "top_above_the_reactants_eV": {"rev-vdW-DF2": 0.96, "r²SCAN+rVV10": 0.99, "optB88-vdW": 1.02, "RPBE": 1.15, "range": "0.19 eV, 18% of their mean size (0.06 eV without RPBE)"}, "top_above_the_free_molecule_eV": {"rev-vdW-DF2": -1.93, "r²SCAN+rVV10": -2.31, "optB88-vdW": -1.77, "RPBE": -0.59, "range": "1.72 eV, 104% of their mean size (0.54 eV without RPBE)", "signs": "agree"}, "reaction_energy_eV": {"rev-vdW-DF2": 0.47, "r²SCAN+rVV10": 0.45, "optB88-vdW": 0.56, "RPBE": 0.91, "range": "0.46 eV, 77% of their mean size (0.11 eV without RPBE)", "signs": "agree"}, "rates": {"about": "By transition-state theory, at kT/h over the highest in free energy of the top and the two sides, with no tunnelling, diffusion or count of equivalent paths. Where two fragments meet, a constant is per site, and is to be multiplied by both coverages. The adsorbate's atoms vibrate harmonically on a rigid slab, with imaginary modes and those under 50 cm⁻¹ raised to that, which understates the entropy of what is loosely bound.", "°C": [200, 300, 400], "forward": {"rev-vdW-DF2_zero_point_change_to_the_top_eV": -0.15, "rev-vdW-DF2_prefactor_over_the_top_at_300_°C_per_s": "2.0e+12", "log10_rate_constant_per_s": {"rev-vdW-DF2": [3.7, 5.2, 6.3], "r²SCAN+rVV10": [3.3, 4.9, 6.1], "optB88-vdW": [3.0, 4.7, 5.9], "RPBE": [1.6, 3.5, 4.9], "range": [2.1, 1.7, 1.4], "range_without_RPBE": [0.7, 0.5, 0.4]}}, "backward": {"rev-vdW-DF2_zero_point_change_to_the_top_eV": 0.04, "rev-vdW-DF2_prefactor_over_the_top_at_300_°C_per_s": "1.1e+13", "log10_rate_constant_per_s": {"rev-vdW-DF2": [7.4, 8.4, 9.1], "r²SCAN+rVV10": [6.8, 7.9, 8.7], "optB88-vdW": [7.7, 8.6, 9.3], "RPBE": [10.0, 10.5, 10.9], "range": [3.2, 2.6, 2.2], "range_without_RPBE": [0.9, 0.7, 0.6]}}, "from_the_gas": {"about": "Of an ideal gas that is trapped at every collision, and then either leaves or takes this step, on 15 sites a nm².", "collisions_per_site_and_s_at_10_Pa": [11000.0, 10000.0, 9200.0], "log10_chance_per_collision": {"rev-vdW-DF2": [0.0, 0.0, 0.0], "r²SCAN+rVV10": [0.0, 0.0, 0.0], "optB88-vdW": [0.0, 0.0, 0.0], "RPBE": [0.0, -0.1, -0.3], "range": [0.0, 0.1, 0.3], "range_without_RPBE": [0.0, 0.0, 0.0]}}}, "in_rev-vdW-DF2": {"apart": {"CH2CHCHCH2*": "C to 2 Rh (×2); C to 1 Rh (×2)", "CH2CHCCH2*": "C to 1 Rh (×3); C to 2 Rh", "H*": "H to 2 Rh"}, "along_the_path": {"before": {"eV_against_the_top_on_the_structures_mesh": -0.44, "parting_C6–H7_Å": 1.12, "bonded": "C to 1 Rh (×4)"}, "top": {"eV_against_the_top_on_the_structures_mesh": 0.0, "parting_C6–H7_Å": 1.64, "bonded": "C to 1 Rh (×3); C to 2 Rh; H to 1 Rh"}, "after": {"eV_against_the_top_on_the_structures_mesh": -0.5, "parting_C6–H7_Å": 2.85, "bonded": "C to 1 Rh (×3); C to 2 Rh; H to 2 Rh"}}, "at_the_top": {"bonds_to_the_slab_Å": {"C1–Rh(s)": [2.18], "C4–Rh(s)": [2.22], "C6–Rh(s)": [2.06, 2.14], "H7–Rh(s)": [1.62], "C8–Rh(s)": [2.16]}, "own_bonds_Å": {"C1–C4": 1.42, "C4–C6": 1.46, "C6–C8": 1.42}, "bader_charge_e": -0.21, "bader_charges_e": {"C1": -0.1, "C4": -0.07, "C6": -0.18, "C8": -0.09}, "work_function_eV": {"clean": 5.15, "with_it": 4.67}, "d_band_centre_of_the_bonded_atoms_when_clean_eV": -1.68, "largest_move_of_a_slab_atom_Å": 0.19, "wavenumbers_cm-1": "772i 100 146 209 309 326 336 413 459 519 549 681 736 844 865 874 919 990 1130 1187 1239 1368 1424 1435 1844 2964 3002 3008 3079 3104", "structure_Å": "C1 0.00 0.00 1.41; H2 -0.87 -0.63 1.61; H3 0.97 -0.50 1.53; C4 -0.11 1.39 1.63; H5 -1.05 1.78 2.03; C6 1.01 2.34 1.56; H7 2.51 1.72 1.72; C8 0.91 3.65 2.10; H9 1.81 4.26 2.21; H10 0.08 3.90 2.78; Rh(s) -0.14 0.96 -0.55; Rh(s) 0.24 3.65 0.05; Rh(s) 2.38 1.83 0.11"}}, "notes": ["No barrier was sought between the gas and its adsorbed state."], "run_times": ["a search for a fragment's poses with the learned potential PET-MAD (82 atoms): 554 s on 16 vCPUs (Intel Xeon).", "a search for a step's saddles with the learned potential PET-MAD (82 atoms): 578 s on 16 vCPUs (AMD EPYC).", "rev-vdW-DF2 search for a saddle and its ends in our DFT code, with the learned potential PET-MAD choosing the steps, 2 runs (82 atoms): 718 to 1,821 s each on 16 vCPUs (AMD EPYC, Intel Xeon).", "rev-vdW-DF2 relaxation of a slab in our DFT code (72 atoms): 34 s on 16 vCPUs (AMD EPYC).", "rev-vdW-DF2 single point on a slab in our DFT code, with a search for lower electronic states, 3 runs (72 to 82 atoms): 25 to 579 s each on 16 vCPUs (AMD EPYC, Intel Xeon).", "r²SCAN+rVV10 single point on a slab in our DFT code, with a search for lower electronic states, 2 runs (72 to 82 atoms): 122 to 167 s each on 16 vCPUs (AMD EPYC).", "optB88-vdW single point on a slab in our DFT code, with a search for lower electronic states, 2 runs (72 to 82 atoms): 38 to 68 s each on 16 vCPUs (AMD EPYC).", "RPBE single point on a slab in our DFT code, with a search for lower electronic states, 2 runs (72 to 82 atoms): 29 to 44 s each on 16 vCPUs (AMD EPYC).", "searches for saddles and their ends with a learned potential, and not DFT (82 atoms): 28 s on one shared H100.", "rev-vdW-DF2 force constants of an adsorbate by finite differences in our DFT code, 2 runs (82 atoms): 689 to 934 s each on 16 vCPUs (AMD EPYC)."]}